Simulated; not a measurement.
{"formula": "Ta8W", "space_group": "I4/mmm", "property": "relaxed structure and formation energy", "method": {"name": "r²SCAN", "program": "dft", "known_error": "On alloys and other crystals with few anions or none in our tests, it missed measured formation enthalpies by 0.05 eV per atom and volumes by 1.5% on average."}, "notes": ["A learned potential took the relaxation's first steps, and DFT finished it. No distortion of lower symmetry was looked for, except any that an order of spins or orbitals brings, so the crystal may be unstable against one.", "The values with spin–orbit coupling rest on a further run, with no atom moved. All the others leave it out.", "The hull is built from a list of measured and predicted phases of these elements, in the same method. Most of those were relaxed by a learned potential and then loosely by DFT, which in a few left the potential's cell as it was.", "In our tests the cohesive energies of 22 transition metals missed by 0.4 eV per atom on average, and a compound carries its elements' errors in proportion.", "The states at the Fermi level are averaged over about 0.1 eV.", "A label such as Ta1 counts that element's sites, in the structure's order.", "The formation energy is relative to bcc Ta and bcc W.", "Our list of phases has no other structure of this formula, so none was compared."], "structure": {"cell": {"a": 9.884, "c": 3.274}, "sites": [["Ta", "8h", 0.3371, 0.3371, 0], ["Ta", "8i", 0.3344, 0, 0], ["W", "2a", 0, 0, 0]], "relaxed_in": "r²SCAN", "before_relaxation": {"source": "a calculated one from the Alexandria database", "space_group": "I4/mmm", "cell": {"a": 9.913, "c": 3.291}, "sites": [["Ta", "8h", 0.3367, 0.3367, 0], ["Ta", "8i", 0.334, 0, 0], ["W", "2a", 0, 0, 0]]}}, "values": {"formation_energy_eV_per_atom": -0.022, "energy_above_hull_meV_per_atom": 12, "cohesive_energy_eV_per_atom": 7.98, "band_gap_eV": 0.0, "states_at_fermi_level_per_eV_per_atom": 1.09, "unenhanced_sommerfeld_coefficient_mJ_per_K2_per_mol_of_atoms": 2.57, "density_g_per_cm3": 16.94, "volume_Å3_per_atom": 17.77, "magnetic_order": "none", "formation_energy_with_spin_orbit_eV_per_atom": -0.021, "band_gap_with_spin_orbit_eV": 0.0, "states_at_fermi_level_with_spin_orbit_per_eV_per_atom": 1.12, "dimensions_of_bonding": 3, "is_polar": false, "nearest_neighbours_Å": {"Ta–W": 2.8, "Ta–Ta": 2.83}, "neighbours": {"Ta1": "2 W at 2.80 Å and 12 Ta at 2.85 to 3.33 Å", "Ta2": "13 Ta (8 at 2.83 to 2.85 and 5 at 3.27 to 3.33 Å) and 1 W at 3.31 Å", "W": "12 Ta (8 at 2.80 and 4 at 3.31 Å) and 2 W at 3.27 Å"}, "lowest_mixture_of_other_formulas": [{"formula": "Ta", "space_group": "P-42_1m", "share_of_atoms": 0.556, "formation_energy_eV_per_atom": -0.01, "lies_below_the_elements_reference": true, "structure_is_from": "the Materials Project"}, {"formula": "Ta3W", "space_group": "Immm", "share_of_atoms": 0.444, "formation_energy_eV_per_atom": -0.064, "structure_is_from": "Alexandria"}], "energy_above_that_mixture_meV_per_atom": 12}, "notes_on_the_results": {"notes": ["The relaxed crystal is itself among the listed phases, one from Alexandria.", "No lower state came from starting with parallel or opposed spins."]}, "run_times": {"relaxation_and_ground_state": ["The learned potential PET-MAD, first guess at the structure, which DFT may not use (9 atoms): 15 s on 4 vCPUs (AMD EPYC).", "r²SCAN single point, 17 runs: from 12 s (9 atoms, 192 k-points, light settings) to 3.0 min (9 atoms, 192 k-points, spin-polarised, light settings) on 4 vCPUs, summing to 22 min.", "r²SCAN single point (18 atoms, 96 k-points, spin-polarised, light settings): 1.8 min on 16 vCPUs (Intel Xeon).", "r²SCAN relaxation, 3 runs (9 atoms): from 22 s (648 k-points, 4 steps) to 1.9 min (375 k-points, spin-polarised, 5 steps) on 16 vCPUs, summing to 3.5 min.", "r²SCAN single point with band energies (9 atoms, 375 k-points, bands at 134 k-points): 12 s on 16 vCPUs (Intel Xeon).", "r²SCAN single point with density of states (9 atoms, 135 k-points, 1,080-point k-mesh for the density of states): 22 s on 4 vCPUs (AMD EPYC).", "r²SCAN+SOC single point with density of states (9 atoms, 135 k-points, 1,080-point k-mesh for the density of states): 72 s on 16 vCPUs (Intel Xeon).", "Together these used 3.3 vCPU-hours."]}}